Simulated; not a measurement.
{"formula": "ScZrPTe", "space_group": "R3m", "property": "relaxed structure and formation energy", "method": {"name": "r²SCAN", "program": "dft", "known_error": "On compounds other than oxides and halides in our tests, it missed measured formation enthalpies by 0.06 eV per atom and volumes by 1.6% on average. Its competing phases and elements may have used any of our builds. Put on one zero, their energies agreed within 0.13 meV per atom in nine of ten, but about one magnetic run in fifty ended in another state."}, "notes": ["A learned potential took the relaxation's first steps, and DFT finished it. No distortion of lower symmetry was looked for, except any that an order of spins or orbitals brings, so the crystal may be unstable against one.", "The values with spin–orbit coupling rest on a further run, with no atom moved. All the others leave it out.", "The hull is built from a list of measured and predicted phases of these elements, in the same method. Most of those were relaxed by a learned potential and then loosely by DFT, which in a few left the potential's cell as it was.", "In our tests the cohesive energies of 22 transition metals missed by 0.4 eV per atom on average, and a compound carries its elements' errors in proportion.", "Our list of phases has no other structure of this formula, so none was compared."], "caution": "Some of these results are doubtful; see the notes after them.", "values": {"formation_energy_eV_per_atom": -1.426, "energy_above_hull_meV_per_atom": 68, "cohesive_energy_eV_per_atom": 5.27, "band_gap_eV": 0.0, "states_at_fermi_level_per_eV_per_atom": 0.18, "unenhanced_sommerfeld_coefficient_mJ_per_K2_per_mol_of_atoms": 0.42, "density_g_per_cm3": 5.64, "volume_Å3_per_atom": 21.71, "magnetic_order": "none", "formation_energy_with_spin_orbit_eV_per_atom": -1.423, "band_gap_with_spin_orbit_eV": 0.0, "states_at_fermi_level_with_spin_orbit_per_eV_per_atom": 0.18, "dimensions_of_bonding": 3, "is_polar": true, "nearest_neighbours_Å": {"Zr–P": 2.59, "Sc–P": 2.61, "Zr–Te": 2.99}, "neighbours": {"Sc": "3 P at 2.61 Å, 3 Te at 3.03 Å and 3 Zr at 3.51 Å [ScP₃Te₃ trigonal prism]", "Zr": "3 P at 2.59 Å, 3 Te at 2.99 Å and 3 Sc at 3.51 Å [ZrP₃Te₃ octahedron, angles 80 to 96°]", "P": "3 Zr at 2.59 Å and 3 Sc at 2.61 Å", "Te": "3 Zr at 2.99 Å and 3 Sc at 3.03 Å"}, "shortest_distances_of_other_pairs_Å": {"Sc–Sc": 3.84, "Zr–Zr": 3.84}, "lowest_mixture_of_other_formulas": [{"formula": "Sc2PTe", "space_group": "P6_3/mmc", "share_of_atoms": 0.5, "formation_energy_eV_per_atom": -1.615, "structure_is_by_analogy": true}, {"formula": "Zr2PTe", "space_group": "P6_3/mmc", "share_of_atoms": 0.5, "formation_energy_eV_per_atom": -1.374, "structure_is_by_analogy": true}], "energy_above_that_mixture_meV_per_atom": 68}, "structure": {"cell": {"a": 3.838, "c": 20.426}, "sites": [["Sc", "3a", 0, 0, 0], ["Zr", "3a", 0, 0, 0.2001], ["P", "3a", 0, 0, 0.5992], ["Te", "3a", 0, 0, 0.7682]], "relaxed_in": "r²SCAN", "before_relaxation": {"source": "a calculated one from the Alexandria database", "space_group": "R3m", "cell": {"a": 3.831, "c": 20.524}, "sites": [["Sc", "3a", 0, 0, 0], ["Zr", "3a", 0, 0, 0.1996], ["P", "3a", 0, 0, 0.5995], ["Te", "3a", 0, 0, 0.7676]]}}, "notes_on_the_results": {"notes": ["The states at the Fermi level are averaged over about 0.1 eV. Its bands overlap so little that this average may be what gives it most of them, so they and the Sommerfeld coefficient are only rough.", "Through its 3 P and 3 Te, Sc shares a face with 1 Zr, edges with 6 Sc and 3 Zr, and corners with 9 Zr. Through its 3 P and 3 Te, Zr shares a face with 1 Sc, edges with 3 Sc and 6 Zr, and corners with 9 Sc.", "The formation energy is relative to hcp Sc (ferromagnetic in r²SCAN, unlike the real metal; the moments lower that metal by about 40 meV per Sc atom), ω-Zr (lower in r²SCAN than its usual form), black P (measured enthalpies usually start from red P or else from white P, which lies higher) and trigonal Te.", "No lower state came from starting with parallel or opposed spins.", "It has no gap, as the valence and conduction bands overlap, by at least 0.12 eV.", "With spin–orbit coupling it has no gap, as the valence and conduction bands overlap by at least 0.15 eV. Without it there is none, as they overlap by at least 0.12 eV. The two overlaps come from different k-points, so a change in them needn't all be the coupling's.", "Its bands, in r²SCAN, touch or overlap only slightly, and that functional can close a real gap."]}, "run_times": {"relaxation_and_ground_state": ["The learned potential PET-MAD, first guess at the structure, which DFT may not use (4 atoms): 14 s on 4 vCPUs (AMD EPYC).", "r²SCAN single point, 8 runs: from 6 s (4 atoms, 400 k-points, light settings) to 27 s (8 atoms, 200 k-points, spin-polarised, light settings) on 4 vCPUs (AMD EPYC), summing to 1.9 min.", "r²SCAN relaxation (4 atoms, 500 k-points, 6 steps): 15 s on 4 vCPUs (AMD EPYC).", "r²SCAN relaxation (4 atoms, 2,916 k-points, 5 steps): 17 s on 16 vCPUs (AMD EPYC).", "r²SCAN single point with band energies, 3 runs (4 atoms, 500 k-points): from 8 s (bands at 31 k-points) to 15 s (bands at 300 k-points) on 4 vCPUs (AMD EPYC), summing to 32 s.", "r²SCAN single point with band energies (4 atoms, 500 k-points, bands at 970 k-points): 14 s on 16 vCPUs (AMD EPYC).", "r²SCAN single point with density of states (4 atoms, 1,728 k-points): 23 s on 4 vCPUs (AMD EPYC).", "r²SCAN+SOC single point with density of states (4 atoms, 1,728 k-points): 21 s on 16 vCPUs (AMD EPYC).", "r²SCAN+SOC single point with band energies (4 atoms, 1,728 k-points, bands at 10 k-points): 15 s on 16 vCPUs (AMD EPYC).", "Together these used 31 vCPU-minutes."]}}